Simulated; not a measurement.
{"formula": "Tl2Ca3Br8", "space_group": "C2/m", "property": "refractive index and optical absorption", "method": {"name": "r²SCAN+rVV10 by independent particles, moved to HSE06's gap, without excitons, local fields, phonons or spin–orbit coupling", "program": "dft", "known_error": "In our tests on 54 crystals with direct gaps over 1.2 eV, it missed the refractive index measured below the gap by 3% on average, while Abbe numbers were about a quarter too high, and absorption near the edge was often only half the measured."}, "notes": ["If p, d or f levels of Tl form a band edge, spin–orbit coupling mixes them, which can shrink the spread between polarisations.", "The onsets share the error of HSE06's gap. In our tests on ten halides of Tl or Pb, HSE06 without spin–orbit coupling missed the measured gap by 0.3 eV on average, either way.", "In our tests on five halides of Tl or Pb, HSE06's gap with the coupling was 0.4 to 1.0 eV narrower than the measured one.", "Coordinates of k are in the reciprocal axes of the conventional cell.", "The remaining notes are on the crystal's structure and ground state.", "Without spin–orbit coupling, the gap in r²SCAN+rVV10 of a halide of Tl or Pb is typically about 10% too narrow.", "With spin–orbit coupling a gap in r²SCAN+rVV10 is usually too narrow, so it needn't be nearer the real one than the gap without."], "caution": "Some of these results are doubtful; see the notes after them.", "structure": {"cell": {"a": 15.843, "b": 8.475, "c": 7.357, "beta": 108.24}, "sites": [["Tl", "4i", 0.2665, 0, 0.8362], ["Ca", "2a", 0, 0, 0], ["Ca", "4h", 0, 0.2586, 0.5], ["Br", "4i", 0.1042, 0, 0.4037], ["Br", "4i", 0.3836, 0, 0.5469], ["Br", "8j", 0.1063, 0.2356, 0.897]], "relaxed_in": "r²SCAN+rVV10", "starting_structure": "a calculated one from the Alexandria database"}, "values": {"refractive_index_at_long_wavelengths": 1.83, "electronic_permittivity": 3.37, "refractive_index_at_589_nm": 1.88, "refractive_index_at_589_nm_by_polarisation": {"along b": 1.87, "at 7° from c": 1.87, "nearly perpendicular to the bc plane": 1.91}, "birefringence_at_long_wavelengths": 0.031, "birefringence_at_589_nm": 0.036, "abbe_number": 25, "onset_of_direct_absorption_at_1_per_μm_eV": 5.09, "onset_above_band_gap_eV": 0.09, "onset_of_direct_absorption_at_10_per_μm_eV": 5.26, "direct_absorption_at_589_nm_per_μm": 0, "efficiency_of_an_ideal_solar_cell_0.5_μm_thick_by_direct_absorption_percent": 0.0}, "ground_state": {"method": "r²SCAN+rVV10", "program": "dft", "energy_above_hull_meV_per_atom": 40, "magnetic_order": "none"}, "notes_on_the_results": {"notes": ["Every transition is moved up by 0.45 eV, which makes the least direct gap 5.03 eV, as in HSE06. The band gap in HSE06 is 5.00 eV, and without phonons nothing is absorbed between the two.", "The transition across r²SCAN+rVV10's least direct gap, at the zone-boundary point k = (1, 0, 0), is allowed: its Kane energy 2|p|²/m is 2.28 eV, as a mean over polarisations.", "Some polarisation reaches 1 per μm at 5.03 eV, and at 5.20 eV all of them do, a spread of 0.16 eV. The first polarisation lies nearly perpendicular to the bc plane and the last along b, 90° apart.", "Up to 12 eV, the mean ε₂, smoothed by 0.1 eV, has peaks of 6.0 at 6.9 eV and 3.9 at 9.4 eV.", "Spin–orbit coupling, which is left out, narrows the least direct gap by 0.42 eV, and may move the onsets by as much."]}, "run_times": {"this_property": ["HSE06 single point with band energies (13 atoms, 16 k-points, bands at 6 k-points): 11 s on 16 vCPUs (AMD EPYC).", "r²SCAN+rVV10 single point with independent-particle optics (13 atoms, 48 k-points, 24-point k-mesh for the optics, 151 bands, k·p interpolation between the k-points): 56 s on 4 vCPUs (AMD EPYC).", "r²SCAN+rVV10 single point with independent-particle optics (13 atoms, 48 k-points, 1 k-point for the optics, 58 empty bands): 28 s on 4 vCPUs (AMD EPYC).", "Together these used 8.5 vCPU-minutes."]}}